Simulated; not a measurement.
{"step": "H in the O vacancy + H on a nearby anion → the vacancy + H₂, in a cell of charge +2", "site": "a vacancy of O", "place": "0.2 Å into the monoclinic HfO₂ from interface 1, monoclinic HfO₂(001) under amorphous SiO₂", "stack": "monoclinic HfO₂(001) on amorphous SiO₂", "series": ["the reactions of one O vacancy (at O227, a vacancy of O) in a stack of monoclinic HfO₂(001) on amorphous SiO₂, by the reagent", "the step H in the O vacancy + H on a nearby anion → the vacancy + H₂, in a cell of charge +2, at the O vacancy of amorphous SiO₂ in a stack of monoclinic HfO₂(001) on amorphous SiO₂, by its depth at interface 1, monoclinic HfO₂(001) under amorphous SiO₂"], "model": "The clean cell has 267 atoms and is 11.5 × 11.6 Å in the plane. It repeats 13 Å of monoclinic HfO₂ and 14 Å of amorphous SiO₂, with no vacuum. The periodic stack has 13 Å of monoclinic HfO₂(001), at its own lattice, and 14 Å of amorphous SiO₂, with two abrupt interfaces and no hydrogen. The glass was melted and quenched between the crystal's faces, with springs to keep the crystal whole, on the learned potential NEP89, and then annealed on the learned potential PET-MAD, while a restraint kept the layers from polarising along the normal. This one was chosen from 8 that r²SCAN relaxed, by their energies, gaps, built-in fields and odd coordinations. r²SCAN aged it by keeping whichever of 377 local disturbances lowered it, and relaxed its atoms and its period. It is one model of many possible local structures.", "method": "Plane-wave PAW DFT in our DFT code, with waves that fade out about a cutoff of 510 eV and end at 561, the one k-point (¼, ¼, ¼) and 0.01 eV of Gaussian smearing. A model of springs sketched routes for this step, with its possible partners and the sides from which they meet. PET-MAD and another learned potential followed those, and proposed 6 routes. The meta-GGA r²SCAN took a single point at each one's top, and relaxed the ends of each, with all atoms free in a fixed lattice. It ran a climbing-image nudged elastic band of five inner images on 1 of them. The screened hybrid HSE06 then relaxed that route's ends and band again. The values in the double range-separated hybrid HISS are single points on HSE06's structures. A charge's periodic images are removed by this study's own solution of Komsa and Pasquarello's model for layered dielectrics. A band edge is the bulk's in the same functional, lined up by the potential in its layer. Every functional's start, top and end were solved with a search for lower electronic states. This is one step at one site of one model, and another mechanism can be lower. The energies have no vibrations, tunnelling or temperature.", "known_errors": "Against 10 measured activation energies of H₂'s reaction with dangling bonds and of the H's loss, with zero-point terms, HSE06 was 0.35 eV off on average (16% of their size). That missed our marks, but beat predicting no change between like cases. The others' mean misses were: HISS 0.36 eV (17%), r²SCAN 0.39 eV (18%). At the Si and Ge of a channel, its barriers counted from H₂ in the gas were on average 0.33 eV too low (21%), and its energies to free an H atom 0.48 eV too high (18%). Some of the measured barriers count from H₂ dissolved in the oxide, which could move that first error by 0.1 eV (6%) either way. Those are all in Si, SiGe, SiC or SiO₂, and no other material's, passivant's or step's energy was checked. In 162 cases drawn at random, a wider search from another seed found a top over 0.1 eV lower in r²SCAN for 11, by up to 1.05 eV (65% of its barrier). In 124 cases, VASP's r²SCAN barrier on the same structures differed by 0.01 eV on average (0.9%).", "notes": ["In HSE06 and r²SCAN the step between the relaxed ends differs from its name, as Si161–O249 also breaks.", "In HSE06 and r²SCAN an atom over 5 Å away moves by over 0.4 Å between the ends, so the energies may include a change in the stack itself.", "In HSE06 the path passes a well of at least 0.39 eV, so it is more than one step, and only one of its tops was climbed.", "In r²SCAN the path passes a well of at least 0.60 eV, so it is more than one step, and only one of its tops was climbed.", "The two paths differ in whether Hf36–O117 and Hf45–O146 change, so some of the functionals' spread may come from that."], "conventions": "The reaction energy is the end's less the start's. Each is this route's own local minimum, with the reactants or the products side by side, and their lowest form can lie well under it. Atoms keep their numbers in the clean stack, but for added ones and the site's own H, which follow those, and z runs across the layers. Each near atom is given in one periodic image, so a bond may cross the cell's edge. An IAO charge is an atom's charge in our DFT code's intrinsic atomic orbitals. This thin cell's gap is wider than the bulk's, so it can hold a carrier on atoms that it would leave in a thick layer.", "bonds_in_HSE06": {"broken": ["Hf36–O117", "Hf41–O145", "Hf42–O233", "Hf45–O138", "Hf46–O94", "Hf47–O265", "Hf48–O145", "Hf49–O244", "O149–H269", "Si152–H268", "Si161–O249"], "formed": ["Hf41–O138", "Hf41–O233", "Hf44–O149", "Hf46–O145", "Hf48–O244", "Si152–O265", "H268–H269"]}, "barrier_eV": {"HSE06": 2.52, "HISS": 2.74, "r²SCAN": 2.4}, "reverse_barrier_eV": {"HSE06": 4.18, "HISS": 4.32, "r²SCAN": 4.12}, "reaction_energy_eV": {"HSE06": -1.66, "HISS": -1.58, "r²SCAN": -1.72}, "agreement_of_the_functionals": {"spread_of_the_barrier": "0.34 eV, or 13% of HSE06's barrier", "all_give_the_reaction_energy_one_sign": true}, "paths": {"HSE06": {"distance_along_it_angstrom": [0.0, 3.61, 8.2, 13.27, 16.89, 19.01, 26.63], "uncorrected_energy_eV": [0.0, 2.45, 0.2, -1.1, -0.7, -1.34, -1.62], "lengths_angstrom": {"Hf36–O117": [2.4, 2.38, 2.37, 2.37, 2.5, 2.88, 2.85], "Hf41–O138": [3.99, 3.71, 3.96, 3.93, 2.83, 2.14, 2.13], "Hf41–O145": [2.1, 2.29, 2.06, 2.29, 3.28, 3.68, 3.64], "Hf41–O233": [4.21, 4.49, 3.96, 2.39, 2.32, 2.25, 2.25], "Hf41–H268": [3.97, 3.52, 4.49, 4.21, 5.81, 6.42, 5.63], "Hf42–O233": [2.16, 2.19, 2.26, 3.98, 4.08, 4.1, 4.14], "Hf44–O149": [3.18, 3.04, 2.94, 2.28, 2.24, 2.28, 2.24], "Hf45–O138": [2.14, 2.19, 2.18, 2.14, 3.06, 3.99, 4.01], "Hf46–O94": [2.8, 3.42, 3.08, 3.07, 3.41, 3.43, 3.41], "Hf46–O145": [3.75, 4.08, 2.78, 2.15, 2.02, 2.02, 2.01], "Hf46–H268": [2.64, 3.58, 2.81, 3.03, 3.91, 4.69, 5.32], "Hf47–O265": [2.35, 2.63, 2.36, 2.45, 4.04, 4.68, 4.67], "Hf48–O145": [2.28, 2.17, 3.31, 4.07, 4.09, 3.99, 3.96], "Hf48–O244": [3.62, 3.61, 3.51, 2.34, 2.26, 2.26, 2.27], "Hf49–O244": [2.17, 2.31, 2.23, 3.51, 3.62, 3.61, 3.57], "O149–H269": [0.96, 2.19, 3.25, 3.32, 4.2, 5.05, 3.98], "Si152–O265": [3.92, 3.6, 3.91, 3.4, 1.65, 1.64, 1.64], "Si152–H268": [1.46, 1.81, 1.45, 1.48, 3.44, 3.72, 3.34], "Si161–O249": [1.76, 2.68, 1.8, 2.83, 2.78, 2.79, 2.82], "H268–H269": [2.47, 0.78, 1.98, 2.67, 0.74, 0.74, 0.74]}}, "r²SCAN": {"distance_along_it_angstrom": [0.0, 3.85, 7.91, 12.32, 15.37, 19.7, 25.08], "uncorrected_energy_eV": [0.0, 2.33, 0.28, -0.8, -0.2, -1.31, -1.69], "lengths_angstrom": {"Hf41–O138": [4.01, 3.68, 3.78, 3.44, 2.29, 2.14, 2.13], "Hf41–O145": [2.1, 2.29, 2.15, 2.78, 2.83, 3.68, 3.65], "Hf41–O233": [4.21, 4.49, 3.75, 2.34, 3.34, 2.25, 2.25], "Hf41–H268": [3.92, 3.4, 4.57, 5.22, 5.1, 6.22, 5.62], "Hf42–O233": [2.15, 2.21, 2.44, 4.11, 3.37, 4.12, 4.15], "Hf44–O149": [3.14, 2.87, 2.57, 2.21, 2.27, 2.26, 2.23], "Hf45–O138": [2.14, 2.19, 2.21, 2.4, 3.46, 3.97, 4.01], "Hf45–O146": [2.78, 3.46, 3.36, 3.44, 3.43, 3.47, 3.46], "Hf46–O94": [2.72, 3.43, 3.38, 3.36, 3.45, 3.43, 3.41], "Hf46–O145": [3.77, 4.07, 2.43, 2.11, 2.04, 2.02, 2.01], "Hf46–H268": [2.61, 3.52, 2.77, 3.55, 3.2, 4.53, 5.33], "Hf47–O265": [2.35, 2.7, 2.57, 3.59, 3.81, 4.66, 4.67], "Hf48–O145": [2.27, 2.16, 3.66, 4.09, 4.03, 4.0, 3.96], "Hf48–O244": [3.62, 3.58, 3.49, 2.26, 3.27, 2.27, 2.27], "Hf49–O244": [2.17, 2.34, 2.3, 3.64, 2.59, 3.58, 3.55], "O149–H269": [0.97, 2.3, 2.76, 3.85, 3.66, 4.63, 3.98], "Si152–O265": [3.92, 3.56, 3.65, 1.7, 1.67, 1.65, 1.64], "Si152–H268": [1.46, 1.84, 1.48, 3.17, 2.55, 3.23, 3.34], "Si161–O249": [1.75, 2.7, 2.62, 2.78, 2.77, 2.81, 2.84], "H268–H269": [2.46, 0.78, 1.68, 0.74, 0.74, 0.74, 0.74]}}}, "hydrogen's_vibrations_in_r²SCAN": {"moving_atoms_with_all_others_held": ["H268", "H269"], "harmonic_modes_per_cm": {"start": [556, 760, 841, 908, 2353, 3646], "top": ["29i", 389, 513, 988, 1129, 3863], "end": [119, 209, 228, 297, 329, 4413]}, "zero_point_energy_to_add_eV": {"barrier": {"H": -0.135, "D": -0.096}, "reverse_barrier": {"H": 0.08, "D": 0.056}, "reaction_energy": {"H": -0.215, "D": -0.152}}}, "rates": {"about": "Estimates as (kT/h) exp(−barrier/kT), with any zero-point term above, and with no entropy or tunnelling. They are for atoms that already lie as at that end, so the supply of a reactant isn't in them. A barrier under 0.15 eV has none, nor has a path with no top between its ends, or an end that is held or that lies over a dip. The isotope ratio is from the harmonic partition functions of the modes above. An error of 0.1 eV is a factor of 18 at 125 °C, and of 6 at 400 °C.", "forward at 125 °C": {"log10_per_second": {"HSE06": -17.3, "HISS": -20.1, "r²SCAN": -15.8}, "spread_in_decades": 4.3, "rate_over_that_with_D_for_every_moving_H": 3.0}, "forward at 400 °C": {"log10_per_second": {"HSE06": -4.7, "HISS": -6.4, "r²SCAN": -3.8}, "spread_in_decades": 2.6, "rate_over_that_with_D_for_every_moving_H": 2.0}, "reverse at 125 °C": {"log10_per_second": {"HSE06": -41.0, "HISS": -42.8, "r²SCAN": -40.2}, "spread_in_decades": 2.6, "rate_over_that_with_D_for_every_moving_H": 1.1}, "reverse at 400 °C": {"log10_per_second": {"HSE06": -18.7, "HISS": -19.8, "r²SCAN": -18.3}, "spread_in_decades": 1.5, "rate_over_that_with_D_for_every_moving_H": 1.4}}, "electrons_in_HSE06": {"gap of monoclinic HfO₂, eV": 5.68, "start": {"iao_charges": {"H268": -0.19, "H269": 0.43, "Si152": 1.55, "Hf46": 1.55, "Hf41": 1.54, "O149": -0.78}, "localised orbitals over the valence edge of monoclinic HfO₂": [{"eV": 5.03, "spin": "both", "filling": 0.0, "largest_shares": {"Hf46": 0.3, "Hf41": 0.11, "O94": 0.07, "O145": 0.06}}]}, "top": {"iao_charges": {"H268": 0.1, "H269": 0.11, "Si152": 1.69, "Hf46": 1.51, "Hf41": 1.54, "O149": -0.9}, "localised orbitals over the valence edge of monoclinic HfO₂": [{"eV": 4.75, "spin": "both", "filling": 0.0, "largest_shares": {"Hf48": 0.44}}]}, "end": {"iao_charges": {"H268": -0.01, "H269": 0.0, "Si152": 1.77, "Hf46": 1.57, "Hf41": 1.59, "O149": -0.85}}}, "ends_in_HSE06": {"start": [{"atom": "H268", "bonds_angstrom": {"Si152": 1.458}}, {"atom": "H269", "bonds_angstrom": {"O149": 0.963}}, {"atom": "Si152", "bonds_angstrom": {"H268": 1.458, "O237": 1.605, "O145": 1.629, "O233": 1.648}, "bond_angles_degrees": [93.5, 109.1, 110.4, 110.8, 114.6, 117.3]}, {"atom": "Hf46", "bonds_angstrom": {"O122": 1.935, "O249": 1.977, "O106": 2.006, "O118": 2.03, "O149": 2.181, "O94": 2.804}}, {"atom": "Hf41", "bonds_angstrom": {"O265": 1.999, "O105": 2.02, "O130": 2.033, "O145": 2.097, "O94": 2.128, "O116": 2.145}}, {"atom": "O149", "bonds_angstrom": {"H269": 0.963, "Si161": 1.78, "Hf46": 2.181}, "bond_angles_degrees": [99.9, 112.2, 143.9]}], "end": [{"atom": "H268", "bonds_angstrom": {"H269": 0.744}}, {"atom": "H269", "bonds_angstrom": {"H268": 0.744}}, {"atom": "Si152", "bonds_angstrom": {"O145": 1.59, "O237": 1.622, "O265": 1.638, "O233": 1.662}, "bond_angles_degrees": [96.3, 103.8, 104.6, 109.7, 114.2, 124.2]}, {"atom": "Hf46", "bonds_angstrom": {"O249": 1.922, "O145": 2.011, "O122": 2.026, "O149": 2.136, "O118": 2.19, "O106": 2.346}}, {"atom": "Hf41", "bonds_angstrom": {"O105": 2.037, "O130": 2.072, "O94": 2.086, "O138": 2.134, "O116": 2.179, "O233": 2.252, "O265": 2.477}}, {"atom": "O149", "bonds_angstrom": {"Si161": 1.616, "Hf46": 2.136, "Hf44": 2.242}, "bond_angles_degrees": [106.2, 111.5, 129.4]}]}, "near_atoms_in_HSE06_angstrom": {"start": {"H269": [1.97, 0.26, -0.45], "H268": [-0.4, -0.44, -0.61], "Si152": [-1.65, 0.29, -0.56], "O211": [0.49, -2.42, 0.53], "O149": [1.81, -0.47, -1.06], "O237": [-2.03, 0.68, 0.95], "Si161": [1.88, -2.05, -0.25], "O233": [-2.78, -0.52, -1.44], "O145": [-1.61, 1.55, -1.59], "Hf46": [0.77, -1.04, -2.89], "O267": [2.63, -1.3, 1.07], "O249": [1.28, -2.61, -1.8], "O265": [-0.51, 3.94, -1.42], "O122": [-1.03, -1.65, -3.25], "Si151": [-3.29, 0.25, 1.93], "Hf41": [-0.58, 2.72, -3.0], "O146": [2.95, -3.38, -0.37], "O232": [-4.01, -0.88, 1.03], "O260": [0.6, 4.2, 1.09], "O118": [2.21, -0.02, -3.91], "O130": [1.43, 2.81, -3.28], "Hf42": [-2.98, -2.18, -2.8], "O94": [-0.15, 1.15, -4.38], "Hf48": [-3.59, 1.12, -2.62], "O135": [4.24, 1.83, -1.71], "O191": [4.22, -1.5, -2.24], "Hf44": [4.14, 0.2, -3.12], "O244": [-4.75, -2.06, -1.34], "O116": [-2.47, 2.29, -3.91], "O106": [1.25, -2.39, -4.3], "O235": [2.85, 0.53, 4.34], "Hf45": [1.69, -4.48, -2.64], "Hf36": [-0.63, -2.83, -5.11], "O105": [-0.86, 4.35, -4.16], "O138": [0.58, -5.55, -1.15], "O117": [-0.21, -4.66, -3.61], "Hf47": [-1.58, -5.54, -1.97], "Hf49": [5.27, -3.14, -2.54]}, "top, those over 0.1 Å from the start": {"H269": [0.0, 0.0, 0.0], "H268": [-0.06, 0.77, -0.09], "Si152": [-1.78, 0.3, -0.41], "O211": [0.59, -1.84, 0.72], "O237": [-2.05, 0.78, 1.08], "Si161": [2.06, -1.46, 0.13], "O233": [-2.12, -1.08, -1.03], "O145": [-1.85, 1.35, -1.62], "Hf46": [0.92, -1.44, -2.73], "O267": [2.84, -0.75, 1.37], "O249": [1.05, -3.07, -1.76], "O265": [-0.53, 3.57, -1.29], "O122": [-0.92, -1.69, -3.32], "Si151": [-3.31, 0.3, 2.06], "O146": [2.97, -2.82, -0.15], "O232": [-3.95, -0.84, 1.1], "O118": [2.15, -0.17, -3.92], "Hf42": [-2.84, -2.21, -2.77], "O94": [-0.18, 1.26, -4.53], "Hf48": [-3.7, 1.23, -2.75], "Hf44": [4.03, 0.15, -3.1], "O244": [-4.58, -1.99, -1.38], "O106": [1.35, -2.64, -4.32], "O235": [2.96, 0.45, 4.31], "Hf45": [1.63, -4.62, -2.78], "O138": [0.47, -5.83, -1.36], "O117": [-0.26, -4.78, -3.78], "Hf47": [-1.59, -5.66, -2.08]}, "end, those over 0.1 Å from the start": {"H269": [1.64, 0.96, 2.25], "H268": [0.93, 1.19, 2.26], "Si152": [-1.06, 0.85, -0.4], "O211": [1.17, -1.63, 0.83], "O149": [2.34, -0.6, -1.34], "O237": [-1.5, 1.02, 1.16], "Si161": [2.56, -1.44, 0.02], "O233": [-2.15, 1.49, -1.48], "O145": [-0.6, -0.52, -1.05], "Hf46": [0.64, -1.29, -2.43], "O267": [3.61, -0.68, 1.0], "O249": [0.94, -3.03, -1.65], "O265": [0.16, 1.88, -0.73], "O122": [-1.07, -1.79, -3.4], "Si151": [-2.89, 0.64, 1.96], "Hf41": [-0.8, 2.62, -2.9], "O146": [3.21, -2.95, -0.22], "O232": [-3.49, -0.43, 0.92], "O260": [0.35, 3.65, 1.25], "O118": [1.94, -0.22, -3.83], "O130": [1.24, 2.79, -3.22], "Hf42": [-2.95, -2.26, -3.03], "O94": [-0.37, 1.28, -4.44], "Hf48": [-3.89, 1.05, -2.6], "O135": [4.07, 1.8, -1.62], "O191": [4.71, -1.54, -2.05], "Hf44": [3.85, 0.02, -2.88], "O244": [-3.79, -1.0, -1.61], "O116": [-2.7, 2.21, -3.87], "O106": [1.18, -2.68, -4.24], "O235": [3.25, 0.38, 4.2], "Hf45": [1.57, -4.38, -2.91], "Hf36": [-0.67, -2.79, -5.22], "O105": [-1.06, 4.21, -4.14], "O138": [-0.6, -7.41, -1.45], "O117": [-0.35, -4.98, -3.41], "Hf47": [-1.81, -5.6, -2.06], "Hf49": [5.17, -3.3, -2.66]}}, "other_routes_in_r²SCAN": ["Its start relaxed to quite another structure."], "run_times": ["r²SCAN relaxation in our DFT code (267 atoms): 128 s on 16 vCPUs (AMD EPYC).", "r²SCAN single point with a search for lower states in our DFT code, 4 runs (267 to 268 atoms): 174 to 878 s each on 32 vCPUs (AMD EPYC, AMD EPYC 9755, Intel Xeon).", "sketches of the reaction's routes from a model of springs: 3 s on 2 vCPUs (AMD EPYC).", "searches for saddles and their ends with a learned potential, and not DFT (268 atoms): 189 s on one shared H100.", "r²SCAN single point in our DFT code, 6 runs (268 atoms): 94 to 555 s each on 16 vCPUs (Intel Xeon).", "r²SCAN relaxation of a reaction's end in our DFT code, 12 runs (268 atoms): 219 to 3,180 s each on 16 vCPUs (AMD EPYC, AMD EPYC 9755, Intel Xeon, Intel Xeon 6975P-C).", "search of the reaction's routes with the learned potential PET-MAD (268 atoms): 951 s on 16 vCPUs (AMD EPYC).", "r²SCAN elastic band in our DFT code (268 atoms): 4,421 s on 32 vCPUs (AMD EPYC).", "HSE06 relaxation in our DFT code (267 atoms): 445 s on 32 vCPUs (AMD EPYC).", "HSE06 single point with a search for lower states in our DFT code (267 atoms): 61 s on one H200.", "HSE06 relaxation of a reaction's end in our DFT code, 2 runs (268 atoms): 420 to 1,463 s each on 32 vCPUs (AMD EPYC, Intel Xeon).", "HSE06 elastic band in our DFT code (268 atoms): 476 s on one H100.", "HSE06 single point with a search for lower states in our DFT code, 2 runs (268 atoms): 65 to 67 s each on one H100.", "HSE06 single point with a search for lower states in our DFT code (268 atoms): 3,465 s on 32 vCPUs (Intel Xeon).", "HISS single point with a search for lower states in our DFT code (268 atoms): 1,907 s on 32 vCPUs (Intel Xeon).", "HISS single point with a search for lower states in our DFT code (267 atoms): 89 s on one H200.", "HISS single point with a search for lower states in our DFT code, 2 runs (268 atoms): 82 to 83 s each on one H100.", "r²SCAN displacements of hydrogen in our DFT code, 3 runs (268 atoms): 806 to 985 s each on 16 vCPUs (Intel Xeon)."]}